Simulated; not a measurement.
{"formula": "Ag2Ga3Al", "space_group": "C2/m", "property": "optical response and colour of a metal", "method": {"name": "r²SCAN", "program": "dft", "known_error": "In our tests on 21 metals, its reflectance near 633 nm missed the measured one by 4 percentage points in the median, but by 19 to 28 in copper, TiN and AuAl₂, and in an earlier test by 38 in VN."}, "notes": ["The spectrum is that of independent particles, without local fields or spin–orbit coupling. The free electrons' damping isn't calculated, but taken as 0.1 eV. The transitions between bands are smeared by 0.1 eV, and their lifetimes, which would smooth peaks and dips, are left out.", "A reflectance is a flat surface's at normal incidence, and the colour is that of its mirror reflection in daylight. They and ε are means over polarisations. The film is free-standing and has that mean ε, and the sunlight is AM1.5G. The sphere is far smaller than the wavelength, and a value for a range is a mean over photon energy.", "r²SCAN puts the filled d bands of Ag too high, so any transitions from them begin too low, in a true metal by some tenths of an eV.", "The lowest plasmon is taken as the first energy at which ε₁ rises through zero with an ε₂ under 2, or under 5 if that zero is sharp. The strongest peak of energy loss can lie far higher. Over 8 eV ε₁ often grazes zero, so the plasmon can be many eV wide, and another zero could have counted. Its energy hasn't been tested against measurement."], "structure": {"cell": {"a": 19.853, "b": 3.373, "c": 6.651, "beta": 104.65}, "sites": [["Ag", "4i", 0.0743, 0, -0.001], ["Ag", "4i", 0.3081, 0, 1.0036], ["Ga", "4i", 0.0313, 0, 0.3441], ["Ga", "4i", 0.2523, 0, 0.3328], ["Ga", "4i", 0.4145, 0, 0.3348], ["Al", "4i", 0.3596, 0, 0.6652]], "relaxed_in": "r²SCAN", "starting_structure": "a calculated one from the Alexandria database"}, "values": {"unscreened_plasma_energy_of_free_electrons_eV": 5.53, "least_unscreened_plasma_energy_over_polarisations_eV": 4.58, "polarisation_of_plasmon_and_onset": "in the direction in which the crystal conducts best", "lowest_plasmon_eV": 11.9, "interband_onset_eV": null, "reflectance_percent": {"450 nm": 75, "550 nm": 77, "633 nm": 75, "650 nm": 75}, "permittivity_at_633_nm": {"ε1": -23, "ε2": 32}, "interband_ε2": {"0.5 eV": 128, "0.75 eV": 107, "1 eV": 77, "1.25 eV": 56, "1.5 eV": 45, "2 eV": 31, "3 eV": 13, "5 eV": 2.9}, "plasmonic_quality_−ε1/ε2_at_633_nm": 0.71, "colour_CIELAB": {"L*": 90, "a*": -1, "b*": 1, "C*": 1}, "sunlight_absorbed_by_an_opaque_piece_percent": 23, "daylight_through_a_10_nm_film_percent": 12, "width_of_hyperbolic_range_eV": 0.0, "absorption_of_a_small_sphere_in_water_um2_per_um3": {"400 to 700 nm": 7.7, "700 to 1350 nm": 2.2}, "mean_interband_ε2_from_800_to_2500_nm": 80}, "ground_state": {"method": "r²SCAN", "program": "dft", "energy_above_hull_meV_per_atom": 100, "magnetic_order": "none"}, "notes_on_the_results": {"notes": ["The free electrons' plasma energy is 5.53 eV (7.1 along b, 4.6 at 10° from a and 4.6 nearly perpendicular to the ab plane). The plasmon is given for light polarised in the direction in which the crystal conducts best. With the transitions between bands, the lowest plasmon lies at 11.90 eV, where that polarisation's ε₁ rises through zero and ε₂, with the free electrons' part, is 0.80.", "For light polarised in the direction in which the crystal conducts best, the ε₂ of the transitions between bands is already over 1 at 0.3 eV, the lowest energy that is looked at, so no onset is given. A clear window, in which it stays under 1 just above the plasmon, is looked for only where the plasmon lies under 5 eV.", "At 633 nm, by axis, ε is −29 + 37i at 3° from a, −28 + 25i along b and −12 + 35i nearly perpendicular to the ab plane. Depending on the polarisation, the reflectance runs from 68 to 80%, a contrast of 11 points by the unrounded values.", "The absorption of a small sphere of it in water has no strong, clear peak between 0.5 and 5 eV, but rises to 122 μm² per μm³ by 5 eV. The sphere's plasmon needs ε₁ near −3.5 and a small ε₂.", "From 0.45 eV to 0.54 eV, ε₁ is negative for one polarisation and positive for another. But to count as hyperbolic it has to be larger in size than ε₂ in both, and no such range is 0.05 eV wide. Within that stretch it comes nearest at 0.49 eV, where ε is −152 + 149i along b and 3.7 + 164i at 13° from a."]}, "run_times": {"this_property": ["r²SCAN single point with independent-particle optics (12 atoms, 320 k-points, 160-point k-mesh for the optics, 147 bands, k·p interpolation between the k-points): 1.7 min on 16 vCPUs (Intel Xeon)."]}}